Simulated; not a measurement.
{"formula": "Y2Ru2Al", "space_group": "Cmce", "property": "orbital make-up of the electronic states", "method": {"name": "r²SCAN, with Löwdin's projections of the states", "program": "our DFT code", "known_error": "In our tests on 61 crystals, our DFT code and VASP agreed within 0.05 eV on a centre and 1 point on a share nine times in ten, but another choice of orbitals often changes a share by 10 to 60% of itself, and typically moves a centre by 0.1 eV, or by 0.3 for an early metal's d and 0.7 for a metal's p."}, "notes": ["Our DFT code projects the states on free atoms' orbitals, made orthogonal by Löwdin's method, and our own script averages over energy, so counts and shares are approximate.", "A shell's centre is the mean energy of the middle 80% of its filled states, over all its element's atoms, and its marks are the means around their 10% and 90% points. Its count includes its share of the bonds, so a formally empty shell has one too.", "Energies are from the Fermi level, and states are counted down to −12 eV, or −17 for Y 4d and Al 3p. A shell may have gaps between its marks, so its centre is a mean and needn't be a level. Weight in a distant band can pull a mark far out, and the centre too.", "Densities of states are of both spins, and are converged to about 5%, except beside narrow peaks and in dips. Those at the Fermi level are averaged over about 0.1 eV, so beside a steep edge they take in its tail.", "The rest of the states lies in shells that aren't named, such as most elements' outer s, or in no orbital, as between the atoms. Most metals' empty p shells aren't projected on, so their neighbours' counts and shares take in part of that weight.", "The d shell of Y is wide enough to take in part of the neighbours' states, so its weight in the filled states and at the Fermi level can be too high."], "structure": {"cell": {"a": 5.968, "b": 9.579, "c": 6.998}, "sites": [["Y", "8f", 0, 0.1608, 0.4081], ["Ru", "8e", 0.25, 0.4024, 0.25], ["Al", "4a", 0, 0, 0]], "relaxed_in": "r²SCAN", "starting_structure": "a guess, made by putting other elements into another crystal's structure, and relaxing or resizing it with learned potentials"}, "values": {"filled_shells": {"Y 4d": {"electrons_per_atom": 1.9, "centre_eV": -2.04, "lower_mark_eV": -4.1, "upper_mark_eV": -0.6}, "Ru 4d": {"electrons_per_atom": 7.6, "centre_eV": -1.76, "lower_mark_eV": -3.2, "upper_mark_eV": -0.6}, "Al 3p": {"electrons_per_atom": 2.0, "centre_eV": -2.74, "lower_mark_eV": -3.9, "upper_mark_eV": -0.7}}, "states_at_the_fermi_level_per_eV_per_atom": 0.64, "mean_states_per_eV_per_atom_in_ranges_from_the_fermi_level": {"−1.5 to 0 eV": 1.22, "−0.3 to 0 eV": 0.7, "0 to 0.3 eV": 0.5, "0 to 1.5 eV": 0.62}, "shares_at_the_fermi_level_percent": {"Ru 4d": 48, "Y 4d": 26, "Al 3p": 11, "the rest": 15}, "states_at_the_fermi_level_per_eV_per_atom_of_its_element": {"Y 4d": 0.41, "Ru 4d": 0.77, "Al 3p": 0.36}}, "ground_state": {"method": "r²SCAN", "program": "our DFT code", "energy_above_hull_meV_per_atom": 18, "magnetic_order": "none"}, "notes_on_the_results": {"notes": ["Within 1.5 eV of the Fermi level the density of states, per eV and atom and averaged over about 0.1 eV, is highest (1.83) at −1.25 eV. Within 1.5 eV of the Fermi level it is lowest (0.33) at +0.30 eV.", "The remaining notes are on the crystal's structure and ground state.", "The crystal lies 18 meV per atom above another structure of this formula, one from OQMD in space group Immm."]}, "run_times": {"this_property": ["Our DFT code, r²SCAN single point with density of states (10 atoms, 245 k-points, 1,690-point k-mesh for the density of states): 41 s on 16 vCPUs (Intel Xeon)."]}}